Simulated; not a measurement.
{"formula": "Yb2O2S", "space_group": "P-3m1", "property": "a calculation that gave no result", "of": {"calculation": "the electrons' response", "settings": {"functional": "hse06"}}, "method": {"name": "the electrons' response in HSE06, for the crystal as relaxed in r²SCAN", "program": "dft"}, "notes": ["The remaining notes are on the crystal's structure and ground state.", "r²SCAN binds trivalent Yb too weakly, by about 0.6 eV for each Yb atom beyond its usual error, and divalent YbCl₂ by 0.4, in our tests against measurement. It also puts Yb's filled 4f levels too high, which narrows the gap of a compound of divalent Yb or closes it.", "The ground state's two gaps alone don't show whether spin–orbit coupling has inverted the bands.", "Beside the open 4f shell of trivalent Ce, Eu or Yb, the gap in r²SCAN usually opens at the 4f levels, and was 4 to 8 times too narrow in our tests on five oxides.", "r²SCAN can choose the wrong magnetic order, or give one to a crystal that really has none."], "caution": "The crystal's structure or ground state is in some doubt; see the notes after the results.", "structure": {"cell": {"a": 3.726, "c": 6.475}, "sites": [["Yb", "2d", "1/3", "2/3", 0.2822], ["O", "2d", "1/3", "2/3", 0.6296], ["S", "1a", 0, 0, 0]], "relaxed_in": "r²SCAN", "starting_structure": "a calculated one from the Materials Project"}, "ground_state": {"method": "r²SCAN", "program": "dft", "energy_above_hull_meV_per_atom": 0, "magnetic_order": "antiferromagnetic", "kind_of_order_is_decided_in_this_method": false}, "notes_on_the_results": {"notes": ["The hybrid's run starts from a semilocal one with whole bands filled, and that did not reach self-consistency, as can happen where it has no gap.", "The remaining notes are on the crystal's structure and ground state.", "The magnetic order is undecided, since the lowest states are too close to rank with confidence."]}, "run_times": {"this_calculation": ["HSE06 single point (10 atoms, 72 k-points, spin-polarised): 66 s on 16 vCPUs (AMD EPYC).", "HSE06 DFPT permittivity and Born charges with their ground state, with its SCF unconverged, 2 runs (10 atoms, 72 k-points, spin-polarised): 24 to 41 s each on 32 vCPUs (Intel Xeon).", "Together these used 52 vCPU-minutes."]}}